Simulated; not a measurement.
{"formula": "La3Pt4", "space_group": "R-3", "property": "electric field gradients and quadrupole couplings", "method": {"name": "r²SCAN", "program": "dft", "known_error": "These runs use's own PAW data, which differ from the ground state's."}, "notes": ["The gradients are for atoms at rest. Vzz is the tensor's principal value of largest size. A coupling is the size of eQVzz/h, for the isotope's tabulated quadrupole moment Q (Stone, IAEA, INDC(NDS)-0833, 2021). A site's number counts its element's sites in the structure's order.", "Spin–orbit coupling is left out, which can move the gradients at and beside Pt. In our tests it moved some heavy elements' by next to nothing, and Bi's in Bi₂Se₃ by over half."], "caution": "Some of these results are doubtful; see the notes after them.", "values": {"sites": {"La": {"Vzz_1e21_V_per_m2": -5.41, "asymmetry": 0.68, "isotope": "139La", "quadrupole_coupling_size_MHz": 27.0, "highest_NQR_line_MHz": 5.5}, "Pt1": {"Vzz_1e21_V_per_m2": -40.1, "asymmetry": 0.0, "Vzz_axis": "along c (towards a neighbouring Pt)"}, "Pt2": {"Vzz_1e21_V_per_m2": -39.8, "asymmetry": 0.0, "Vzz_axis": "along c (towards a neighbouring Pt)"}, "Pt3": {"Vzz_1e21_V_per_m2": 18.9, "asymmetry": 0.71, "Vzz_axis": "at 36° to its shortest bond (to La)"}}}, "structure": {"cell": {"a": 13.935, "c": 5.828}, "sites": [["La", "18f", 0.0419, 0.2085, 0.2413], ["Pt", "3a", 0, 0, 0], ["Pt", "3b", 0, 0, 0.5], ["Pt", "18f", 0.0545, 0.4452, 0.3876]], "relaxed_in": "r²SCAN", "starting_structure": "a calculated one from the Materials Project"}, "ground_state": {"method": "r²SCAN", "program": "dft", "energy_above_hull_meV_per_atom": 0, "magnetic_order": "none"}, "notes_on_the_results": {"notes": ["By Löwdin's projections in the DFT code, Pt1's d orbitals hold 9.01 electrons, and dxy + dx²−y² − (dxz + dyz)/2 − dz² is +0.06, with z along the axis of Vzz; Pt2's d orbitals hold 9.04 electrons, and dxy + dx²−y² − (dxz + dyz)/2 − dz² is +0.09, with z along the axis of Vzz; Pt3's d orbitals hold 9.06 electrons, and dxy + dx²−y² − (dxz + dyz)/2 − dz² is +0.03, with z along the axis of Vzz. These counts move charge from anions to cations, so they compare only between sites with like neighbours, and to about 0.03 electron. A positive imbalance makes Vzz more positive, but uneven p orbitals, which aren't counted, often outweigh it.", "The gradient at Pt1, Pt2 and Pt3 is what is left of large parts that cancel.", "At La, a coarser mesh of k-points may change the gradient by up to a quarter, or by 0.04 × 10²¹ V/m² where it is small.", "We haven't compared a gradient at Pt1, Pt2 and Pt3 with measurement, so the known error doesn't cover it."]}, "run_times": {"this_property": ["r²SCAN single point with electric field gradients (14 atoms, 625 k-points): 3.6 min on 4 vCPUs (Intel Xeon).", "r²SCAN single point with electric field gradients on a coarser k-mesh as a check (14 atoms, 320 k-points): 90 s on 4 vCPUs (Intel Xeon).", "r²SCAN single point (14 atoms, 320 k-points): 23 s on 16 vCPUs (AMD EPYC).", "Together these used 27 vCPU-minutes."]}}